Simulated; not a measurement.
{"material": "amorphous SiO₂/largely crystalline HfO₂ with an oxide layer of 75% Ca and 25% V", "family": "dipole layers between amorphous silica and largely crystalline hafnia", "design": {"dopant": "Ca", "codopant": "V", "share": 25}, "added_cations_1e14_per_cm2": {"Ca": 5.44, "V": 1.81}, "method": "Learned potentials made this structure. NEP89 quenched the two films, and PET-MAD relaxed them, and then, with every mass set to 25 u, melted the middle of the stack at 5000 K, held it at 3200 K for 4.5 ps, cooled it to 1400 K in 9 ps and then to 100 K, and relaxed it. r²SCAN at 500 eV (PAW, Γ point, dipole correction) then relaxed it for up to 12 steps, towards 0.12 eV/Å. Atoms tagged 0 stayed where the potentials put them, and those tagged 2 moved as one body. The undoped stacks' and crystalline oxides' values were calculated beforehand in the DFT code, with the same PAW files. A threshold shift is the vacuum step of a blank, which is the same stack with a layer of HfO₂, less this stack's.", "check_against_measurements": "This method missed its check: for six elements, differences between mean shifts were 0.32 V off, where 0.25 was allowed and predicting no change gives 0.44. That supports a large change's direction, and not its size. The other quantities are unchecked. No measured shift was compared for Ca. No measured shift was compared for V.", "limits": "There is no silicon channel, gate metal or fixed charge, and the layer was put at the interface by hand. The potentials have no explicit long-range electrostatics. PET-MAD's energies favour large dipoles more than r²SCAN's do, so it probably exaggerates differences between layers. The slab's free faces can set its gap. The melt's height is fixed by an assumed volume for each oxide, which the added thickness mostly repeats.", "note": "This is one small glass. Its step scatters from glass to glass by 0.6 to 1.2 V, depending on the layer, so only the mean of many is a prediction. A state's shares are as the DFT code divides it among the atoms, and another division would give other shares.", "zero_of_the_shifts": "The blank only adds HfO₂ to HfO₂, which should shift nothing, yet its vacuum step lies 0.26 ± 0.05 V from that of the stack with no layer, for an unknown cause. So the zero of these shifts is unsure by about that much, and those from the blank were mostly more negative than the measured ones.", "threshold_shift_of_all_cells_V": {"mean": -0.585, "standard_error": 0.078, "cells": 127, "mean_from_the_stack_with_no_layer": -0.326}, "r2SCAN": {"vacuum_step_hafnia_less_silica_eV": -1.989, "slab_gap_eV": 2.243, "highest_filled_state_shares": {"O": 0.95, "Si": 0.04, "Hf": 0.0, "Ca": 0.01, "V": 0.0}, "lowest_empty_state_shares": {"O": 0.25, "Si": 0.0, "Hf": 0.04, "Ca": 0.0, "V": 0.7}, "threshold_shift_V": 0.962, "largest_force_left_eV_per_angstrom": 0.118, "dopants": {"Ca": {"effective_coordination_number": 4.79, "oxygen_bond_angstrom": 2.35, "share_of_its_oxygens_on_Si": 0.59, "share_of_its_oxygens_on_Hf": 0.36}, "V": {"effective_coordination_number": 3.65, "oxygen_bond_angstrom": 1.733, "share_of_its_oxygens_on_Si": 0.0, "share_of_its_oxygens_on_Hf": 0.62}}, "Si_O_Si_bridges": 44, "oxygens_on_one_Si": 8, "O_O_bonds": 0}, "structure_from_the_learned_potentials": {"cell_angstrom": [10.5, 10.5, 29.0], "elements": "O Si O Si O O O O O O Si O Si O O O O Si O Si O O O Si O O Si O O O O Si Si Si O O Si O Si O O O O O O O Si Si Si O Si O Si Si O Si O O O O Si O Si Si O O O O O O Si O O Hf O O O O O O O Hf O O Hf O O Hf Hf Hf Hf O O O O O Hf O O O O O Hf O Hf Hf Hf O Hf O Hf Hf O O O Hf O Hf Hf O O O O Hf O O O O O O Hf O O Hf O O Hf O O Hf Hf O O O Ca O O O O O V O Ca Ca Ca O Ca Ca O O O O V", "tags": "1000110001011011010110111001100111110001110011100010011110000100000001001121121222111222111222112121122121211221121121122122122221122211211222111111111111111111111", "positions_angstrom": [[4.555, 4.234, 10.054], [8.499, 0.38, 6.523], [6.005, 5.307, 8.115], [9.253, 5.872, 7.058], [2.491, 8.553, 12.391], [7.045, 3.401, 9.974], [2.183, 1.842, 8.304], [8.112, 10.235, 7.966], [0.698, 2.908, 6.383], [6.267, 9.072, 9.521], [9.8, 2.844, 7.23], [9.882, 6.65, 10.942], [0.976, 1.835, 9.434], [5.594, 0.103, 7.497], [3.065, 3.786, 12.237], [8.742, 1.118, 10.932], [1.512, 9.627, 7.972], [6.482, 8.412, 11.001], [10.091, 1.973, 8.567], [8.906, 7.42, 9.892], [1.024, 2.672, 13.331], [7.318, 10.379, 5.511], [6.436, 1.036, 9.729], [4.186, 4.816, 11.567], [7.223, 9.165, 12.184], [7.854, 5.862, 6.226], [1.434, 7.113, 6.209], [9.04, 5.765, 13.557], [2.829, 8.379, 9.904], [1.994, 0.681, 5.943], [9.397, 4.352, 7.597], [10.154, 6.206, 12.481], [9.814, 10.35, 10.822], [1.442, 3.549, 12.07], [5.086, 2.255, 14.474], [4.955, 8.104, 11.539], [5.011, 2.874, 6.308], [5.503, 6.865, 6.008], [4.252, 7.87, 6.016], [7.419, 7.14, 10.497], [0.714, 4.997, 12.31], [0.707, 0.444, 10.221], [9.069, 6.907, 8.321], [4.816, 9.271, 5.3], [9.324, 9.019, 10.012], [3.263, 6.165, 11.287], [1.017, 8.955, 13.083], [2.5, 8.381, 8.364], [2.096, 2.129, 6.699], [8.59, 2.023, 6.501], [3.407, 7.758, 11.268], [5.71, 4.23, 5.727], [5.738, 3.947, 8.991], [6.594, 2.105, 13.791], [6.568, 1.843, 12.189], [7.277, 1.934, 10.735], [7.609, 3.285, 14.087], [1.685, 7.072, 7.828], [0.053, 6.23, 6.09], [9.991, 10.393, 6.217], [1.025, 9.971, 6.442], [4.622, 10.035, 16.37], [6.66, 10.376, 8.678], [6.28, 5.552, 6.514], [3.852, 8.416, 7.482], [5.303, 1.534, 5.426], [3.381, 3.003, 6.274], [5.571, 2.79, 7.853], [1.128, 8.597, 5.614], [10.303, 9.815, 12.316], [5.718, 0.02, 5.874], [2.946, 6.941, 5.523], [10.151, 5.614, 17.932], [10.126, 6.648, 19.641], [6.448, 9.257, 21.88], [4.643, 2.572, 19.591], [1.235, 5.396, 20.073], [6.445, 4.01, 21.882], [8.115, 2.774, 19.761], [8.198, 3.684, 23.693], [8.197, 8.935, 23.693], [4.695, 5.124, 22.175], [3.879, 7.407, 17.64], [9.435, 8.315, 18.934], [8.272, 9.471, 17.855], [9.946, 9.258, 21.877], [1.204, 1.242, 23.64], [8.196, 10.373, 22.167], [9.909, 1.55, 19.504], [2.942, 1.256, 19.56], [5.523, 1.304, 16.286], [9.949, 1.283, 21.686], [4.698, 1.242, 23.639], [2.944, 4.011, 21.882], [1.448, 2.529, 19.16], [8.582, 8.746, 16.081], [4.698, 10.372, 22.168], [4.75, 0.052, 19.921], [1.194, 3.682, 23.7], [9.759, 2.949, 17.937], [2.694, 10.092, 18.284], [6.447, 6.534, 21.69], [2.946, 7.788, 23.272], [6.3, 5.3, 18.112], [2.946, 2.535, 23.267], [4.7, 3.963, 18.056], [9.947, 2.537, 23.268], [1.111, 0.202, 20.11], [1.025, 4.096, 17.86], [1.192, 8.935, 23.694], [1.196, 5.122, 22.175], [8.149, 4.286, 17.951], [4.597, 7.867, 19.907], [2.949, 1.288, 21.68], [8.214, 0.21, 19.93], [3.018, 6.553, 19.515], [4.692, 3.682, 23.696], [6.27, 6.63, 19.604], [4.839, 9.226, 18.299], [9.95, 4.007, 21.881], [8.189, 1.245, 23.637], [2.896, 4.98, 18.145], [1.203, 6.494, 23.644], [1.195, 10.374, 22.167], [2.639, 6.782, 15.26], [2.951, 6.538, 21.688], [2.945, 9.262, 21.885], [9.946, 6.534, 21.69], [8.198, 6.494, 23.646], [3.921, 2.302, 17.054], [6.55, 1.578, 19.547], [6.445, 1.284, 21.681], [4.698, 8.931, 23.693], [6.447, 7.786, 23.272], [0.276, 7.5, 13.328], [8.226, 5.688, 19.866], [9.947, 7.79, 23.269], [4.671, 5.304, 20.025], [8.392, 4.971, 16.168], [6.444, 2.536, 23.265], [8.198, 5.124, 22.173], [4.697, 6.491, 23.65], [1.414, 7.926, 19.484], [0.922, 8.534, 17.008], [6.773, 5.363, 14.251], [1.179, 3.0, 10.546], [5.201, 7.293, 15.175], [1.426, 9.677, 14.413], [6.524, 2.792, 17.609], [7.036, 0.831, 14.781], [1.035, 9.366, 18.376], [1.153, 3.952, 15.965], [8.309, 9.665, 13.959], [9.772, 3.649, 14.55], [2.994, 3.304, 14.738], [4.517, 4.779, 16.026], [9.894, 6.853, 15.792], [3.515, 9.0, 14.646], [10.122, 0.116, 18.026], [5.359, 5.015, 12.591], [6.526, 0.249, 17.906], [6.674, 8.221, 18.406], [4.047, 6.473, 16.058]]}, "structure_after_r2SCAN": {"cell_angstrom": [10.5, 10.5, 29.0], "elements": "O Si O Si O O O O O O Si O Si O O O O Si O Si O O O Si O O Si O O O O Si Si Si O O Si O Si O O O O O O O Si Si Si O Si O Si Si O Si O O O O Si O Si Si O O O O O O Si O O Hf O O O O O O O Hf O O Hf O O Hf Hf Hf Hf O O O O O Hf O O O O O Hf O Hf Hf Hf O Hf O Hf Hf O O O Hf O Hf Hf O O O O Hf O O O O O O Hf O O Hf O O Hf O O Hf Hf O O O Ca O O O O O V O Ca Ca Ca O Ca Ca O O O O V", "tags": "1000110001011011010110111001100111110001110011100010011110000100000001001121121222111222111222112121122121211221121121122122122221122211211222111111111111111111111", "positions_angstrom": [[4.541, 4.23, 10.024], [8.499, 0.38, 6.523], [6.005, 5.307, 8.115], [9.253, 5.872, 7.058], [2.592, 8.603, 12.323], [7.064, 3.421, 9.943], [2.183, 1.842, 8.304], [8.112, 10.235, 7.966], [0.698, 2.908, 6.383], [6.28, 9.054, 9.499], [9.8, 2.844, 7.23], [10.026, 6.704, 10.846], [0.979, 1.846, 9.406], [5.594, 0.103, 7.497], [3.02, 3.794, 12.131], [8.779, 1.134, 10.915], [1.512, 9.627, 7.972], [6.527, 8.413, 10.975], [10.091, 1.973, 8.567], [8.972, 7.457, 9.864], [1.038, 2.578, 13.198], [7.318, 10.379, 5.511], [6.456, 1.043, 9.71], [4.149, 4.83, 11.505], [7.223, 9.231, 12.132], [7.854, 5.862, 6.226], [1.434, 7.113, 6.209], [9.04, 5.964, 13.416], [2.876, 8.41, 9.885], [1.994, 0.681, 5.943], [9.397, 4.352, 7.597], [10.225, 6.272, 12.389], [9.859, 10.375, 10.792], [1.404, 3.522, 11.982], [5.191, 2.338, 14.343], [5.021, 8.018, 11.506], [5.011, 2.874, 6.308], [5.503, 6.865, 6.008], [4.252, 7.87, 6.016], [7.512, 7.164, 10.524], [0.644, 4.938, 12.326], [0.759, 0.472, 10.228], [9.069, 6.907, 8.321], [4.816, 9.271, 5.3], [9.359, 9.059, 9.972], [3.228, 6.174, 11.228], [1.122, 8.988, 13.021], [2.5, 8.381, 8.364], [2.096, 2.129, 6.699], [8.59, 2.023, 6.501], [3.462, 7.756, 11.22], [5.71, 4.23, 5.727], [5.738, 3.947, 8.991], [6.696, 2.212, 13.653], [6.56, 1.836, 12.098], [7.315, 1.951, 10.679], [7.722, 3.397, 13.808], [1.685, 7.072, 7.828], [0.053, 6.23, 6.09], [9.991, 10.393, 6.217], [1.025, 9.971, 6.442], [4.831, 10.074, 16.07], [6.66, 10.376, 8.678], [6.28, 5.552, 6.514], [3.852, 8.416, 7.482], [5.303, 1.534, 5.426], [3.381, 3.003, 6.274], [5.571, 2.79, 7.853], [1.128, 8.597, 5.614], [10.356, 9.805, 12.276], [5.718, 0.02, 5.874], [2.946, 6.941, 5.523], [10.338, 5.707, 17.608], [10.368, 6.761, 19.298], [6.68, 9.342, 21.52], [4.925, 2.692, 19.434], [1.455, 5.468, 19.707], [6.678, 4.096, 21.522], [8.357, 2.858, 19.438], [8.431, 3.77, 23.333], [8.43, 9.021, 23.333], [4.928, 5.21, 21.815], [4.065, 7.482, 17.324], [9.68, 8.443, 18.638], [8.49, 9.584, 17.577], [10.179, 9.344, 21.517], [1.437, 1.327, 23.28], [8.429, 10.458, 21.807], [10.183, 1.632, 19.153], [3.211, 1.374, 19.106], [5.657, 1.365, 16.094], [10.182, 1.369, 21.326], [4.931, 1.327, 23.28], [3.176, 4.097, 21.522], [1.642, 2.633, 18.876], [8.747, 8.834, 15.815], [4.931, 10.457, 21.808], [4.965, 0.139, 19.562], [1.427, 3.767, 23.34], [9.982, 3.033, 17.598], [2.906, 10.116, 17.932], [6.68, 6.62, 21.33], [3.179, 7.873, 22.912], [6.511, 5.382, 17.8], [3.179, 2.62, 22.907], [4.926, 4.047, 17.893], [10.18, 2.623, 22.908], [1.34, 0.276, 19.729], [1.226, 4.202, 17.576], [1.425, 9.02, 23.334], [1.429, 5.208, 21.815], [8.366, 4.36, 17.7], [4.824, 7.941, 19.584], [3.182, 1.374, 21.32], [8.448, 0.288, 19.589], [3.226, 6.658, 19.175], [4.925, 3.768, 23.336], [6.506, 6.72, 19.266], [5.063, 9.282, 17.991], [10.182, 4.093, 21.521], [8.422, 1.33, 23.277], [3.125, 5.078, 17.805], [1.436, 6.58, 23.284], [1.428, 10.46, 21.807], [2.892, 6.706, 14.947], [3.184, 6.623, 21.328], [3.178, 9.348, 21.525], [10.179, 6.619, 21.33], [8.431, 6.579, 23.286], [4.031, 2.194, 17.129], [6.785, 1.664, 19.239], [6.678, 1.37, 21.321], [4.931, 9.017, 23.333], [6.68, 7.871, 22.912], [0.455, 7.498, 13.24], [8.45, 5.772, 19.529], [10.18, 7.876, 22.909], [4.89, 5.39, 19.676], [8.542, 5.004, 15.907], [6.677, 2.622, 22.905], [8.431, 5.209, 21.813], [4.93, 6.577, 23.29], [1.636, 7.994, 19.157], [1.092, 8.547, 16.704], [6.876, 5.453, 14.061], [1.132, 3.069, 10.449], [5.431, 7.258, 14.985], [1.567, 9.716, 14.329], [6.677, 2.864, 17.357], [7.201, 0.987, 14.665], [1.236, 9.445, 18.029], [1.352, 4.072, 15.688], [8.409, 9.798, 13.806], [9.884, 3.717, 14.368], [3.133, 3.441, 14.457], [4.74, 4.726, 15.804], [9.974, 6.919, 15.534], [3.657, 8.969, 14.48], [10.351, 0.217, 17.647], [5.282, 5.002, 12.574], [6.736, 0.316, 17.603], [6.908, 8.302, 18.101], [4.255, 6.422, 15.822]]}, "run_times": ["melt and quench of 2 cells with the learned potential PET-MAD, 64 runs (163 atoms): 2,409 to 5,309 s each on 4 vCPUs (AMD EPYC, Intel Xeon).", "r²SCAN relaxation, 127 runs (163 atoms): 123 to 1,104 s each on 16 vCPUs (AMD EPYC, Intel Xeon).", "HSE06 single point, 4 runs (163 atoms): 705 to 958 s each on 16 vCPUs (AMD EPYC, Intel Xeon)."]}